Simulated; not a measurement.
{"step": "BH2N(C(CH3)(NCH(CH3)2))(CH(CH3)2)* → iPr-amd* + BH2*", "abbreviations": {"iPr-amd": "N,N'-diisopropylacetamidinate, C8H17N2"}, "face": "Co(0001)", "about": "Part of a network of reactions for the thermal atomic layer deposition of Co on itself. The slab was cut from the crystal at rev-vdW-DF2's lattice (a = 2.478, c = 4.003 Å), and is 6.0 Å thick, with its lowest 50% of atoms held. It's a magnet in rev-vdW-DF2, with up to 1.7 μB on an atom, and the learned potentials that proposed its structures take no spin. In rev-vdW-DF2's tests of this slab with Cl, CO and an adatom, a finer k-mesh than the energies' moved an energy of adsorption by up to 0.02 eV (1.2%), a wider cell (where the site was the same) by 0.01 eV (0.7%), and more held layers by 0.02 eV (0.9%), where the percentages are of those energies' mean size. r²SCAN+rVV10 makes the clean slab a stronger magnet than rev-vdW-DF2 does (1.80 μB an atom against 1.67), and can stand apart on it: counted from CH₄ and H₂, it puts a C atom 0.67 eV higher, against at most 0.13 on the pure metals without spin.", "method": "Plane-wave PAW DFT in our DFT code. rev-vdW-DF2 made the structures and vibrations, from starts that learned potentials proposed, and r²SCAN+rVV10, optB88-vdW and RPBE are single points on those structures. optB88-vdW is close kin to rev-vdW-DF2, so their agreement shows little, and RPBE has no dispersion, so it binds large fragments too weakly. A star marks what is adsorbed. Each fragment is alone in its cell on a clean face, where a film that grows is crowded and rough. Energies are electronic, with no zero-point energy unless they say so. The slab is Co100, with its lowest 50 atoms held, in a cell of 1.33 nm² by 25 Å, with a dipole correction. Its k-mesh is 2×2 shifted for structures and 2×2 shifted for energies, which are extrapolated from a Gaussian smearing of 0.2 eV. Each energy had a search for lower electronic states. rev-vdW-DF2's also tested for a magnet, and the other methods have spin only where it found one. Wavenumbers are with the slab held still, so by the reduced mass the stretch of a bond to one of its atoms is too low, by up to about half where that atom is much the lighter. Reactants and products are each at their lowest found, and apart, from runs that aren't among those timed here. Free molecules and solids were relaxed in rev-vdW-DF2 too, in cells and meshes of their own, and each method has one cutoff for them and the slab. Atoms count as bonded within 1.22 times the sum of their covalent radii plus 0.1 Å, and hollows of different stacking aren't told apart.", "search": "The learned potential PET-MAD began 18 scans and 40 guesses with the bonds half made, and refined the lowest, which it also tried at 24 other places. Another learned potential climbed from 32 copies of the lowest tops. DFT tried 4 of the lowest paths, and a lower one may exist. Moves between sites and conformers are taken to be faster than the step. One calculator jumped between all these structures, which is the likely cause of any warning on its trajectory's energy.", "known_errors": ["Against 15 barriers of small molecules on Ru, Rh, Ir and NiAl, derived from measurements (three are those of functionals that match molecular beams, one of them RPBE), the mean absolute error was 0.41 eV (46% of the mean size) in rev-vdW-DF2, 0.50 (55%) in r²SCAN+rVV10, 0.35 (39%) in optB88-vdW and 0.16 (18%) in RPBE. On average rev-vdW-DF2 put the 7 from the gas 0.56 eV (77%) too low, the 5 splittings on the surface 0.29 eV (31%) too low and the 3 recombinations 0.28 eV (22%) too high. In rev-vdW-DF2, 29 differences between them of over 0.2 eV (0.87 on average) were 58% off, and 86% had the right sign. So rev-vdW-DF2 missed our pass mark (0.2 eV and 25%, with differences under 50% off and 85% right in sign). RPBE met it. Trends between faces are barely tested. No measured case had a halogen, a precursor or a large ligand, or was on Mo or a silicide.", "A random 162 steps were searched again on PET-MAD alone, about three times as hard and from another seed. In rev-vdW-DF2 its top was over 0.1 eV lower (about 14% of a typical barrier) in 24, and that much higher in 11. Only 10 of the lower ones were converged saddles that lead to the products, and those were at most 0.5 eV lower.", "As a test of the program alone, VASP made r²SCAN+rVV10 single points on the same structures for 1099 steps of smaller fragments without spin. Its barriers differed from our DFT code's by a mean 0.004 eV (0.6% of their mean size), and by at most 0.03."], "outcome": "The top is a saddle that was converged on DFT's forces, with a negative curvature along its mode. DFT relaxations from its two sides gave the structures before and after it. Those could stop at 0.05 eV/Å, so either may be a shelf and no true minimum.", "top_above_the_reactants_eV": {"rev-vdW-DF2": 1.0, "r²SCAN+rVV10": 1.08, "optB88-vdW": 0.96, "RPBE": 1.03, "range": "0.12 eV, 12% of their mean size (0.12 eV without RPBE)"}, "top_above_the_free_molecule_eV": {"rev-vdW-DF2": -1.28, "r²SCAN+rVV10": -1.58, "optB88-vdW": -1.32, "RPBE": 1.15, "range": "2.73 eV, 205% of their mean size (0.30 eV without RPBE)", "signs": "differ, but only by RPBE's"}, "reaction_energy_eV": {"rev-vdW-DF2": 0.72, "r²SCAN+rVV10": 0.81, "optB88-vdW": 0.7, "RPBE": 0.74, "range": "0.11 eV, 15% of their mean size (0.11 eV without RPBE)", "signs": "agree"}, "rates": {"about": "By transition-state theory, at kT/h over the highest in free energy of the top and the two sides, with no tunnelling, diffusion or count of equivalent paths. Where two fragments meet, a constant is per site, and is to be multiplied by both coverages. The adsorbate's atoms vibrate harmonically on a rigid slab, with imaginary modes and those under 50 cm⁻¹ raised to that, which understates the entropy of what is loosely bound.", "°C": [200, 300, 400], "forward": {"rev-vdW-DF2_zero_point_change_to_the_top_eV": -0.08, "rev-vdW-DF2_prefactor_over_the_top_at_300_°C_per_s": "1.3e+13", "log10_rate_constant_per_s": {"rev-vdW-DF2": [3.2, 5.0, 6.3], "r²SCAN+rVV10": [2.4, 4.3, 5.7], "optB88-vdW": [3.6, 5.4, 6.6], "RPBE": [2.9, 4.7, 6.1], "range": [1.2, 1.1, 0.9], "range_without_RPBE": [1.2, 1.1, 0.9]}}, "backward": {"rev-vdW-DF2_zero_point_change_to_the_top_eV": 0.02, "rev-vdW-DF2_prefactor_over_the_top_at_300_°C_per_s": "3.0e+12", "log10_rate_constant_per_s": {"rev-vdW-DF2": [9.2, 9.8, 10.2], "r²SCAN+rVV10": [9.4, 9.9, 10.3], "optB88-vdW": [9.5, 10.0, 10.3], "RPBE": [9.2, 9.7, 10.1], "range": [0.3, 0.3, 0.2], "range_without_RPBE": [0.3, 0.2, 0.1]}}, "from_the_gas": {"about": "Of an ideal gas that is trapped at every collision, and then either leaves or takes this step, on 15 sites a nm².", "collisions_per_site_and_s_at_10_Pa": [6500.0, 5900.0, 5500.0], "log10_chance_per_collision": {"rev-vdW-DF2": [0.0, 0.0, 0.0], "r²SCAN+rVV10": [0.0, 0.0, 0.0], "optB88-vdW": [0.0, 0.0, 0.0], "RPBE": [-18.6, -16.5, -15.0], "range": [18.6, 16.5, 15.0], "range_without_RPBE": [0.0, 0.0, 0.0]}}}, "in_rev-vdW-DF2": {"apart": {"BH2N(C(CH3)(NCH(CH3)2))(CH(CH3)2)*": "B to 3 Co; H to 1 Co (×2); N to 1 Co (×2)", "BH2*": "B to 3 Co; H to 1 Co", "iPr-amd*": "N to 2 Co; H to 1 Co; N to 1 Co"}, "along_the_path": {"before": {"eV_against_the_top_on_the_structures_mesh": -0.98, "parting_B1–N4_Å": 1.51, "bonded": "B to 3 Co; H to 1 Co (×2); N to 1 Co (×2)"}, "top": {"eV_against_the_top_on_the_structures_mesh": 0.0, "parting_B1–N4_Å": 2.39, "bonded": "B to 3 Co; H to 1 Co; N to 1 Co (×2)"}, "after": {"eV_against_the_top_on_the_structures_mesh": -0.1, "parting_B1–N4_Å": 3.22, "bonded": "B to 3 Co; H to 1 Co; N to 1 Co (×2)"}}, "at_the_top": {"bonds_to_the_slab_Å": {"B1–Co(s)": [1.94, 1.99, 2.41], "H2–Co(s)": [1.66], "N4–Co(s)": [1.98], "N10–Co(s)": [1.97]}, "own_bonds_Å": {"B1–H2": 1.31, "B1–H3": 1.21, "N4–C5": 1.35, "C5–C6": 1.51, "C5–N10": 1.33, "N10–C11": 1.49, "C11–C13": 1.53, "C11–C17": 1.53, "N4–C21": 1.49, "C21–C23": 1.53, "C21–C27": 1.54}, "bader_charge_e": -0.59, "bader_charges_e": {"B1": 0.81, "N4": -1.07, "C5": 0.99, "C6": 0.02, "N10": -1.09, "C11": 0.33, "C13": 0.02, "C17": 0.02, "C21": 0.32, "C23": 0.01, "C27": 0.02}, "work_function_eV": {"clean": 5.22, "with_it": 4.03}, "d_band_centre_of_the_bonded_atoms_when_clean_eV": -1.39, "moment_of_the_cell_μB": {"clean": 165.6, "with_it": 164.24}, "largest_move_of_a_slab_atom_Å": 0.2, "wavenumbers_cm-1": "168i 55 60 74 82 106 127 150 157 159 173 177 198 213 233 248 295 314 329 356 387 401 422 436 443 465 525 562 571 585 700 757 772 789 858 890 894 900 925 929 983 1006 1020 1097 1107 1112 1115 1140 1158 1239 1259 1282 1290 1299 1342 1347 1354 1365 1369 1378 1403 1406 1419 1423 1428 1440 1441 1444 1450 1463 1470 1847 2509 2650 2741 2866 2918 2939 2957 2972 2973 2986 2999 3010 3014 3016 3027 3039 3059 3129", "structure_Å": "B1 0.00 0.00 1.49; H2 1.28 -0.14 1.69; H3 -0.63 -0.25 2.48; N4 -0.14 2.29 2.16; C5 -1.32 2.28 2.82; C6 -1.34 2.34 4.32; H7 -1.04 1.36 4.73; H8 -2.33 2.58 4.72; H9 -0.64 3.09 4.70; N10 -2.45 2.16 2.11; C11 -3.78 2.04 2.76; H12 -4.47 1.85 1.90; C13 -4.31 3.33 3.38; H14 -5.39 3.24 3.54; H15 -3.85 3.60 4.34; H16 -4.14 4.18 2.68; C17 -3.96 0.78 3.61; H18 -3.45 0.82 4.59; H19 -5.03 0.62 3.80; H20 -3.58 -0.10 3.06; C21 1.15 2.58 2.86; H22 1.90 2.38 2.06; C23 1.31 4.06 3.19; H24 0.65 4.40 4.00; H25 1.10 4.69 2.31; H26 2.35 4.27 3.50; C27 1.57 1.67 4.02; H28 2.67 1.68 4.08; H29 1.20 2.00 4.99; H30 1.26 0.63 3.86; Co(s) -1.31 -0.15 -0.01; Co(s) 1.29 -0.14 0.04; Co(s) -0.02 2.04 0.20; Co(s) -2.51 2.05 0.14"}}, "notes": ["Whatever has over nine atoms other than H is in a wider cell than the rest. Each energy is taken against its own cell's clean slab.", "In RPBE the reactant lies above the free molecule at this structure, so that method's rates here mean little.", "No barrier was sought between the gas and its adsorbed state."], "run_times": ["a search for a fragment's poses with the learned potential PET-MAD (130 atoms): 1,585 s on 16 vCPUs (Intel Xeon).", "a search for a step's saddles with the learned potential PET-MAD (130 atoms): 1,599 s on 16 vCPUs (Intel Xeon).", "rev-vdW-DF2 search for a saddle and its ends in our DFT code, with the learned potential PET-MAD choosing the steps, 2 runs (130 atoms): 3,526 to 7,040 s each on 16 vCPUs (Intel Xeon).", "rev-vdW-DF2 relaxation of a slab in our DFT code (100 atoms): 225 s on 16 vCPUs (AMD EPYC).", "rev-vdW-DF2 single point on a slab in our DFT code, with a search for lower electronic states, 3 runs (100 to 130 atoms): 422 to 685 s each on 16 vCPUs (AMD EPYC, Intel Xeon).", "r²SCAN+rVV10 single point on a slab in our DFT code, with a search for lower electronic states, 2 runs (100 to 130 atoms): 836 to 1,141 s each on 16 vCPUs (AMD EPYC, Intel Xeon).", "optB88-vdW single point on a slab in our DFT code, with a search for lower electronic states, 2 runs (100 to 130 atoms): 289 to 692 s each on 16 vCPUs (AMD EPYC, Intel Xeon).", "RPBE single point on a slab in our DFT code, with a search for lower electronic states, 2 runs (100 to 130 atoms): 297 to 400 s each on 16 vCPUs (AMD EPYC).", "searches for saddles and their ends with a learned potential, and not DFT (130 atoms): 40 s on one shared H100.", "rev-vdW-DF2 force constants of an adsorbate by finite differences in our DFT code, 5 runs (130 atoms): 2,278 to 3,773 s each on 16 vCPUs (AMD EPYC, Intel Xeon)."]}